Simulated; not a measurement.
{"formula": "Ba4AgAuO", "space_group": "Cmcm", "property": "band gap", "method": {"name": "HSE06, without phonons or spin–orbit coupling", "program": "dft", "known_error": "In our tests HSE06 closed several narrow gaps, of up to 0.3 eV, and an optical one of 0.75 eV. A zero can also be false where the real crystal has a lower symmetry."}, "notes": ["The calculation keeps the crystal's symmetry, so it could miss a gap that needs orbitals or charges to order, or atoms to pair."], "values": {"band_gap_eV": 0.0, "band_gap_with_spin_orbit_eV": null}, "structure": {"cell": {"a": 7.424, "b": 17.789, "c": 7.411}, "sites": [["Ba", "4c", 0, 0.061, 0.25], ["Ba", "4c", 0, 0.42, 0.25], ["Ba", "8d", 0.25, 0.25, 0], ["Ag", "4c", 0, 0.616, 0.25], ["Au", "4c", 0, 0.8783, 0.25], ["O", "4c", 0, 0.2748, 0.25]], "relaxed_in": "r²SCAN", "starting_structure": "a calculated one from the Alexandria database"}, "ground_state": {"method": "r²SCAN", "program": "dft", "energy_above_hull_meV_per_atom": 51, "band_gap_eV": 0.0, "band_gap_with_spin_orbit_eV": 0.0, "magnetic_order": "none"}, "notes_on_the_results": {"notes": ["HSE06 with spin–orbit coupling wasn't run, since so plain a metal would have no gap with it either."]}, "run_times": {"this_property": ["HSE06 single point with band energies (14 atoms, 36 k-points, bands at 9 k-points): 99 s on 32 vCPUs (Intel Xeon).", "HSE06 single point (14 atoms, 36 k-points): 35 s on 32 vCPUs (Intel Xeon).", "Together these used 71 vCPU-minutes."]}}